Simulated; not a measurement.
{"formula": "La3CeCu2O8", "space_group": "P4mm", "property": "relaxed structure and formation energy", "method": {"name": "r²SCAN+U (U = 1 eV on Ce)", "program": "dft", "known_error": "On oxides and halides of Ce and uranium in our tests, it missed measured formation enthalpies by 0.04 eV per atom on average."}, "notes": ["A learned potential took the relaxation's first steps, and DFT finished it. No distortion of lower symmetry was looked for, except any that an order of spins or orbitals brings, so the crystal may be unstable against one.", "The hull is built from a list of measured and predicted phases of these elements, in the same method. Most of those were relaxed by a learned potential and then loosely by DFT, which in a few left the potential's cell as it was.", "The energies of the metals with a U, and of O₂, F₂ and Cl₂, each have a shift that is fitted to measured formation enthalpies.", "The states at the Fermi level are averaged over about 0.1 eV.", "A label such as La1 counts that element's sites, in the structure's order.", "The formation energy is relative to double hcp La, Ce's fitted energy, fcc Cu and O₂'s fitted energy.", "Our list of phases has no other structure of this formula, so none was compared.", "r²SCAN binds monovalent Cu in oxides too weakly against divalent Cu and the metal, by about 0.1 eV for each Cu atom in our test against measurement. So it makes Cu₂O unstable against CuO and Cu, though the real one is stable.", "r²SCAN+U can choose the wrong magnetic order, or give one to a crystal that really has none.", "The moment on Ce is the spin alone, without the orbital moment, which opposes the spin and is usually larger."], "caution": "Some of these results are doubtful; see the notes after them.", "structure": {"cell": {"a": 3.986, "c": 12.359}, "sites": [["La", "1a", 0, 0, 0], ["La", "1a", 0, 0, 0.2921], ["La", "1b", 0.5, 0.5, 0.4994], ["Ce", "1b", 0.5, 0.5, 0.7909], ["Cu", "1a", 0, 0, 0.6555], ["Cu", "1b", 0.5, 0.5, 0.1418], ["O", "2c", 0.5, 0, 0.1403], ["O", "2c", 0.5, 0, 0.3972], ["O", "2c", 0.5, 0, 0.6568], ["O", "2c", 0.5, 0, 0.8876]], "relaxed_in": "r²SCAN+U (U = 1 eV on Ce)", "before_relaxation": {"source": "a guess, made by putting other elements into another crystal's structure, and relaxing or resizing it with learned potentials", "space_group": "P4mm", "cell": {"a": 3.978, "c": 12.352}, "sites": [["La", "1a", 0, 0, 0], ["La", "1a", 0, 0, 0.2917], ["La", "1b", 0.5, 0.5, 0.4988], ["Ce", "1b", 0.5, 0.5, 0.7895], ["Cu", "1a", 0, 0, 0.6559], ["Cu", "1b", 0.5, 0.5, 0.1427], ["O", "2c", 0.5, 0, 0.1402], ["O", "2c", 0.5, 0, 0.3972], ["O", "2c", 0.5, 0, 0.6575], ["O", "2c", 0.5, 0, 0.8863]]}}, "values": {"formation_energy_eV_per_atom": -3.005, "energy_above_hull_meV_per_atom": 22, "band_gap_eV": 0.0, "states_at_fermi_level_per_eV_per_atom": 0.26, "unenhanced_sommerfeld_coefficient_mJ_per_K2_per_mol_of_atoms": 0.6, "density_g_per_cm3": 6.87, "volume_Å3_per_atom": 14.02, "magnetic_order": "ferromagnetic", "kind_of_order_is_decided_in_this_method": false, "net_moment_μB_per_formula_unit": 0.35, "dimensions_of_bonding": 3, "is_polar": true, "nearest_neighbours_Å": {"Cu–O": 1.99, "Ce–O": 2.32, "La–O": 2.36}, "neighbours": {"La1": "8 O (4 at 2.43 and 4 at 2.64 Å) [LaO₈ cube]", "La2 and La3": "8 O (4 at 2.36 to 2.38 and 4 at 2.74 to 2.78 Å) [LaO₈ cube]", "Ce": "8 O (4 at 2.32 and 4 at 2.59 Å) [CeO₈ cube]", "Cu1 and Cu2": "4 O at 1.99 Å [CuO₄ square]", "O1": "2 Cu at 1.99 Å (179° apart) and 4 La (2 at 2.64 and 2 at 2.74 Å)", "O2": "4 La (2 at 2.36 and 2 at 2.38 Å)", "O3": "2 Cu at 1.99 Å (179° apart), 2 Ce at 2.59 Å and 2 La at 2.78 Å", "O4": "2 Ce at 2.32 Å and 2 La at 2.43 Å"}, "shortest_distances_of_other_pairs_Å": {"Ce–Cu": 3.28, "La–Cu": 3.32, "La–Ce": 3.6, "La–La": 3.61, "Ce–Ce": 3.99, "Cu–Cu": 3.99}, "lowest_mixture_of_other_formulas": [{"formula": "La2CuO4", "space_group": "I4/mmm", "share_of_atoms": 0.75, "formation_energy_eV_per_atom": -2.959, "structure_is_from": "the Materials Project"}, {"formula": "CeO2", "space_group": "Fm-3m", "share_of_atoms": 0.214, "formation_energy_eV_per_atom": -3.768, "structure_is_from": "the Materials Project"}, {"formula": "Cu", "share_of_atoms": 0.036}], "energy_above_that_mixture_meV_per_atom": 22}, "notes_on_the_results": {"notes": ["Through its 8 O, La1 shares a face with 1 La, edges with 4 La, 4 Ce and 4 Cu, and corners with 4 La. Through its 8 O, La2 shares a face with 1 La, edges with 8 La and 4 Cu, and corners with 4 La. Through its 8 O, La3 shares a face with 1 Ce, edges with 8 La and 4 Cu, and corners with 4 Ce. Through its 8 O, Ce shares a face with 1 La, edges with 4 La, 4 Ce and 4 Cu, and corners with 4 La. Through its 4 O, Cu1 shares edges with 4 La and 4 Ce, and corners with 4 Cu (Cu–O–Cu 179°). Through its 4 O, Cu2 shares edges with 8 La, and corners with 4 Cu (Cu–O–Cu 179°).", "The relaxed crystal is itself among the listed phases, one built by analogy with a form of La₃NdCu₂O₈.", "The magnetic order is undecided, since the lowest states are too close to rank with confidence.", "Occupations of the f shells' natural orbitals, out of 1 for each spin, with U = 1 eV on Ce: Ce, majority 0.40, 0.10, 0.05, 0.04, 0.03 × 2, 0.02 and minority 0.09, 0.04 × 2, 0.03 × 3, 0.02.", "The electrons with a U may settle in several states, and this is the lowest that a search found in this cell. The orbitals with a U have less symmetry than the starting structure, and the atoms were free to follow.", "The crystal comes out as a metal with its U, which suits insulators: a U favours moments, and an order of charges or orbitals that would open a gap can be missed."]}, "run_times": {"relaxation_and_ground_state": ["The learned potential PET-MAD, first guess at the structure, which DFT may not use (14 atoms): 12 s on 4 vCPUs (AMD EPYC).", "r²SCAN+U single point, 10 runs (14 atoms): from 39 s (32 k-points, spin-polarised, light settings) to 2.7 min (50 k-points, spin-polarised) on 4 vCPUs (Intel Xeon), summing to 17 min.", "r²SCAN+U single point, 6 runs: from 64 s (28 atoms, 50 k-points, spin-polarised, light settings) to 17 min (28 atoms, 240 k-points, spin-polarised) on 16 vCPUs (Intel Xeon), summing to 23 min.", "r²SCAN+U search for the lowest filling of the orbitals, 2 runs (14 atoms, spin-polarised, light settings): 24 s (12 k-points) and 3.0 min (16 k-points) on 4 vCPUs (Intel Xeon).", "r²SCAN+U relaxation, 4 runs (14 atoms, spin-polarised): from 8.8 min (480 k-points, 5 steps) to 11 min (196 k-points, 9 steps) on 16 vCPUs (Intel Xeon), summing to 41 min.", "r²SCAN+U single point with band energies (14 atoms, 480 k-points, bands at 216 k-points, spin-polarised): 4.9 min on 16 vCPUs (Intel Xeon).", "Together these used 20 vCPU-hours."]}}